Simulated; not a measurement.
{"formula": "HfTiN2", "space_group": "R-3m", "property": "electron–phonon coupling and superconductivity", "method": {"name": "Harmonic phonons and their coupling to the electrons by linear response in PBEsol, with spin–orbit coupling, and then the isotropic Eliashberg equations, with an assumed μ* of 0.13, the conventional value (arXiv:cond-mat/9604124), which we take at the phonons' root mean square energy", "program": "dft", "known_error": "In our tests on 11 heavy superconductors it gave 0.4 to 3.4 times the measured transition temperatures, and typically 0.8 times."}, "notes": ["The mesh of phonons stands for a supercell 12 Å wide. The electrons' smearing of 0.4 eV, with which the phonons were calculated, can hide a weak charge-density wave. For the sums over the Fermi surface, the phonons and their coupling were interpolated onto a much denser mesh.", "Our own script gets the gap at 0 K, which is Δ and not 2Δ, from the isotropic transition by Mitrović's fit, the coherence length from that gap, and the penetration depth from λ and the plasma energy, as means over directions for a crystal without defects.", "It's in PBEsol since we don't run r²SCAN's linear response with spin–orbit coupling."], "caution": "Some of these results are doubtful; see the notes after them.", "values": {"electron_phonon_coupling_lambda": 0.69, "lambda_by_the_element_that_moves": {"Hf": 0.2, "Ti": 0.29, "N": 0.19}, "three_lowest_branches_share_of_lambda_percent": 29, "most_strongly_coupled_share_of_the_zone_that_gives_half_of_lambda_percent": 40, "superconducting_temperature_K": 7.8, "superconducting_temperature_at_other_mu_star_K": {"0.10": 11, "0.16": 5.4}, "superconducting_temperature_anisotropic_K": 8.5, "superconducting_temperature_by_mcmillans_formula_K": 8.8, "superconducting_temperature_by_allen_and_dynes_formula_K": 9.1, "superconducting_gap_meV": 1.2, "gap_spread_percent": 47, "london_penetration_depth_nm": 35, "coherence_length_nm": 76, "sommerfeld_coefficient_with_phonon_enhancement_mJ_per_K2_per_mol_of_formula_units": 6.1, "states_of_both_spins_at_fermi_level_per_eV_per_atom": 0.38, "plasma_energy_eV": 7.2, "root_mean_square_fermi_speed_1e6_m_per_s": 0.74, "coupling_weighted_logarithmic_mean_phonon_energy_meV": 30, "coupling_weighted_root_mean_square_phonon_energy_meV": 40, "lambda_times_mean_square_phonon_energy_meV2": 1100, "phonon_energy_below_which_half_of_lambda_lies_meV": 27, "highest_phonon_energy_meV": 70}, "structure": {"cell": {"a": 3.119, "c": 15.106}, "sites": [["Hf", "3a", 0, 0, 0], ["Ti", "3b", 0, 0, 0.5], ["N", "6c", 0, 0, 0.2474]], "relaxed_in": "r²SCAN", "starting_structure": "a calculated one from the Materials Project"}, "ground_state": {"method": "r²SCAN", "program": "dft", "energy_above_hull_meV_per_atom": 41, "magnetic_order": "none"}, "notes_on_the_results": {"notes": ["The values aren't for the structure given, but for the one to which it relaxes again in PBEsol without spin–orbit coupling, where its volume is 1.9% smaller.", "The anisotropic transition temperature is from equations that let the gap vary over the Fermi surface, and follow the density of states away from the Fermi level. At a quarter of that temperature, the middle 90% of the states at the Fermi level have gaps of 0.96 to 1.57 meV, a spread of 47% of their mean.", "With an eighth of the points on the mesh for the Fermi surface, λ comes out 5% lower, and the transition 1.3 K lower. That is usually mostly the coarser mesh's own error, and no error bar. The full mesh's density of states is within 3% of the converged one. The phonons' own mesh wasn't refined."]}, "run_times": {"this_property": ["PBEsol single point (4 atoms, 256 k-points): 3 s on 4 vCPUs (AMD EPYC 9R14).", "PBEsol relaxation, 2 runs (4 atoms): 9 s (864 k-points, 6 steps) and 39 s (5,324 k-points, 5 steps) on 4 vCPUs (Intel Xeon).", "PBEsol+SOC DFPT electron–phonon coupling with its ground state, Boltzmann resistivity and Eliashberg equations (4 atoms, 864 k-points, 32-point q-mesh, 10,976-point fine k- and q-mesh): 75 min on 60 vCPUs (Intel Xeon).", "Together these used 75 vCPU-hours."]}}